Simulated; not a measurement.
{"formula": "Ba3SrCa2Mo2O12", "space_group": "P-4m2", "property": "Pockels effect", "method": {"name": "r²SCAN perturbation theory for χ⁽²⁾, the Raman tensors, the Born charges and the vibrations at Γ, in a clamped cell at 0 K and at low optical frequency", "program": "The DFT code, with our own scripts for combining those by Veithen, Gonze and Ghosez's formula", "known_error": "In our tests of χ⁽²⁾, from which the electrons' part follows, on 17 crystals with gaps over 1.5 eV in r²SCAN, a main entry was typically 15% from the one measured with infrared light and at worst 3 times it, in NaNO₂, and small entries were far rougher."}, "notes": ["The electrons' response keeps r²SCAN's own gap, which is about 2.5 eV on its k-mesh, though a mesh can miss the band edges. The electrons' part of r doesn't rest on the vibrations, and is given for its own best directions.", "The remaining notes are on the crystal's structure and ground state.", "The gap in r²SCAN is typically 20 to 30% too narrow, by our tests."], "values": {"largest_r_pm_per_V": null, "largest_n3r_pm_per_V": null, "largest_n3r_over_the_permittivity_along_the_field_pm_per_V": null, "largest_electrons_part_pm_per_V": 0.06, "refractive_indices_for_light_polarised": {"across c": 2.099, "along c": 2.099}}, "structure": {"cell": {"a": 5.909, "c": 8.354}, "sites": [["Ba", "1a", 0, 0, 0], ["Ba", "1b", 0.5, 0.5, 0], ["Ba", "1c", 0.5, 0.5, 0.5], ["Sr", "1d", 0, 0, 0.5], ["Ca", "2g", 0, 0.5, 0.2493], ["Mo", "2g", 0, 0.5, 0.7463], ["O", "2g", 0, 0.5, 0.5184], ["O", "2g", 0, 0.5, 0.9771], ["O", "8l", 0.2281, 0.2693, 0.7462]], "relaxed_in": "r²SCAN", "starting_structure": "a calculated one from the Materials Project"}, "ground_state": {"method": "r²SCAN", "program": "dft", "energy_above_hull_meV_per_atom": 18, "magnetic_order": "none"}, "notes_on_the_results": {"notes": ["No r is given. A vibration at Γ is imaginary, at 120i cm⁻¹, so in r²SCAN the crystal would distort, unless zero-point motion or heat holds it. The ions' response is given only at a minimum. That vibration's kinetic energy is 99% O. Moving the atoms along the vibration at 120i cm⁻¹ would lower the space group to Pm or C2, or further, depending on how its components are combined."]}, "run_times": {"this_property": ["r²SCAN DFPT Raman tensors and χ⁽²⁾ with their ground state (20 atoms, 48 k-points, further k-points of its own for the field's response): 66 s on 16 vCPUs (AMD EPYC).", "r²SCAN DFPT Γ-point phonons, permittivity and Born charges with their ground state (20 atoms, 64 k-points, further k-points of its own for the field's response): 74 s on 16 vCPUs (AMD EPYC).", "Together these used 37 vCPU-minutes."]}}